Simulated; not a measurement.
{"formula": "Gd5Tc2O12", "space_group": "C2/m", "property": "band gap", "method": {"name": "HSE06, without phonons or spin–orbit coupling", "program": "dft", "known_error": "In our one test on a magnet of a 4d or 5d metal HSE06's gap was about 2 eV wider than the measured one, and in 44 magnetic insulators of 3d metals it missed by 0.7 eV on average."}, "notes": ["Whether the gap is direct is judged in the zone of the magnetic cell, which is twice as large as the crystal's primitive cell and folds its bands.", "HSE06 with spin–orbit coupling isn't set up here for magnets.", "The remaining notes are on the crystal's structure and ground state.", "r²SCAN can choose the wrong magnetic order, or give one to a crystal that really has none."], "caution": "Some of these results are doubtful; see the notes after them.", "values": {"band_gap_eV": 1.19, "gap_type": "indirect", "least_direct_gap_eV": 1.28, "band_gap_with_spin_orbit_eV": null}, "structure": {"cell": {"a": 12.527, "b": 5.715, "c": 7.547, "beta": 107.78}, "sites": [["Gd", "2a", 0, 0, 0], ["Gd", "4i", 0.3051, 0, 0.1428], ["Gd", "4i", 0.3129, 0, 0.6709], ["Tc", "4h", 0, 0.2216, 0.5], ["O", "4i", -0.0002, 0, 0.3012], ["O", "4i", 0.499, 0, 0.3265], ["O", "8j", 0.1545, 0.2515, 0.0755], ["O", "8j", 0.1621, 0.2508, 0.5812]], "relaxed_in": "r²SCAN", "starting_structure": "a guess, made by putting other elements into another crystal's structure, and relaxing or resizing it with learned potentials"}, "ground_state": {"method": "r²SCAN", "program": "dft", "energy_above_hull_meV_per_atom": 0, "band_gap_eV": 0.22, "magnetic_order": "antiferromagnetic"}, "notes_on_the_results": {"notes": ["HSE06's state is the lower of two that were found with the d or f orbitals filled differently, by 5 meV per atom.", "HSE06 can hold up moments and open a false gap in a compound of a 4d or 5d metal that is really a metal, as many ruthenates and molybdates are."]}, "run_times": {"this_property": ["HSE06 single point with band energies, 2 runs (38 atoms, 18 k-points, bands at 7 k-points, spin-polarised): 2.0 to 6.0 min each on 32 vCPUs (Intel Xeon).", "PBEsol+U single point, 6 runs (38 atoms, 8 k-points, spin-polarised): 34 to 69 s each on 4 vCPUs (Intel Xeon), summing to 4.6 min.", "PBEsol+U search for the lowest filling of the orbitals (38 atoms, 8 k-points, spin-polarised, light settings): 3.3 min on 16 vCPUs (AMD EPYC).", "Together these used 5.5 vCPU-hours."]}}